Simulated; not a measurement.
{"series": "Selective deposition: Mo(NMe₂)₄ [tetrakis(dimethylamido)molybdenum], after each inhibitor, on two surfaces. The first is bare TiN(100), and the second is amorphous Al₂O₃ with 7.2 OH per nm²", "what_changes": "the inhibitor", "about": "These values are gathered from the members' own records, and the series may have further members that aren't given here. A pair of members is compared in the methods that have both. The methods disagree on it if two put it in opposite orders, each by more than any stated margin, and it's otherwise too close to tell if one is within that margin. Signs are counted likewise. A percentage is null where the mean size is within the margin. Agreement between methods doesn't show that they're right.", "quantities": [{"quantity": "the inhibitor's binding energy on the first clean surface less that on the second, in eV, which is negative where the first binds it more strongly", "methods_and_checks": ["Plane-wave PAW DFT, on periodic slabs. Learned potentials quenched any glass and proposed the poses and paths, and r²SCAN+rVV10 refined the lowest, so it gives the structures, bond lengths and charges. The other functionals' energies are single points on those structures, with hybrids only where the slab has a gap. A lower pose or path may exist, and only a few sorts of first reaction were searched. This method's transition states missed our check against measurements: r²SCAN+rVV10 put 18 of 19, mostly of small molecules on silicon and metals, lower against the gas than experiments do, and was off by 0.38 eV on average (76% of their mean size, or 3.7 decades in a rate at 250 °C), and rev-vdW-DF2 by 0.30 eV (59%). A second check judged r²SCAN+rVV10's mean errors by pass marks that we fixed beforehand. Its measurements are mostly of small molecules, and its desorptions mostly of weakly bound ones, near 200 K. The 55 free-energy barriers to desorption from metals were 22% off, mostly too high, which passes, but is no better than guessing one value for all (rev-vdW-DF2 was 30% off, mostly too low, and misses). Without Au and Ag r²SCAN+rVV10's error is 32%, which would miss. The 31 on bare oxides and graphite were 18% off, which passes (rev-vdW-DF2 was 29% off, and misses). The 20 prefactors of desorption were 1.5 decades off, mostly too high, which only just passes, but is no better than guessing one value for all. The 16 free-energy barriers to a first reaction on metals were 26% off, mostly too low, which misses (rev-vdW-DF2 was 26% off, mostly too low, and misses). The 14 free-energy barriers to a layer's decomposition on metals were 51% off, mostly too high, which misses, and is no better than guessing one value for all (rev-vdW-DF2 was 50% off, and misses). The worst was four times too high, in a perfect layer that left its fragments no free site, and 3 more layers gave no value. The 10 chances that a precursor reacts at a collision were 4.2 decades off, too high in 8, which misses, and is no better than guessing one value for all (rev-vdW-DF2 was 4.0 decades off, too high in 8, and misses). About half of those references are our estimates from the dose that saturates a face, whereas the calculation is for its best site. The 12 chances that H₂ or CH₄ reacts at a collision with a metal were 1.6 decades off, too high in 12, which passes (rev-vdW-DF2 was 1.0 decades off, too high in 10, and passes). The 43 full layers' densities were 27% off, which misses. On metals the outcome was right for 42 of 43 molecules that react on heating, and 18 of 27 that leave whole, which misses. Another 5 of its slowest cases hadn't ended. No rate was checked for a precursor of Mo, Ru or Hf, on a native oxide, or for any precursor on a layer. These are calculated steps on ideal slabs, and no forecast of whether or where a film grows, even where the methods agree. A rule that we built on such steps called 22 of 50 published cases of selective deposition rightly (44%), where always saying “no selectivity” gets 25."], "members": [{"member": "AcOH [acetic acid]", "note": "Its binding on TiN(100) has these doubts. The program warned of the electronic state or energy of the bound molecule (density in vacuum). Its binding on Al₂O₃ has these doubts. One of the face's protons moved to, or well towards, another atom under the bound molecule. The binding includes that, and no barrier to it was searched for.", "r²SCAN+rVV10": 0.29, "rev-vdW-DF2": 0.28, "optB88-vdW": 0.3}, {"member": "Hacac [acetylacetone (enol)]", "r²SCAN+rVV10": -0.75, "rev-vdW-DF2": -0.43, "optB88-vdW": -0.42}, {"member": "SiMe₂(NMe₂)₂ [bis(dimethylamino)dimethylsilane]", "r²SCAN+rVV10": -0.02, "rev-vdW-DF2": 0.09, "optB88-vdW": 0.17}, {"member": "SiMe₃(NMe₂) [(dimethylamino)trimethylsilane]", "r²SCAN+rVV10": -0.03, "rev-vdW-DF2": 0.06, "optB88-vdW": 0.11}, {"member": "aniline", "r²SCAN+rVV10": 0.1, "rev-vdW-DF2": 0.16, "optB88-vdW": 0.21}], "agreement": {"margin": 0.05, "all methods": {"on_each_member's_sign": {"agree": 3, "disagree": 0, "too_close_to_tell": 2}, "on_each_pair's_order": {"agree": 8, "disagree": 0, "too_close_to_tell": 2}}, "rev-vdW-DF2 against r²SCAN+rVV10": {"on_each_member's_sign": {"agree": 3, "disagree": 0, "too_close_to_tell": 2}, "on_each_pair's_order": {"agree": 9, "disagree": 0, "too_close_to_tell": 1}, "mean_difference": 0.114, "mean_absolute_difference_as_percent_of_the_mean_size": 49.6, "mean_absolute_difference_in_changes_between_members_as_percent_of_their_mean_size": 32.1}, "optB88-vdW against r²SCAN+rVV10": {"on_each_member's_sign": {"agree": 3, "disagree": 0, "too_close_to_tell": 2}, "on_each_pair's_order": {"agree": 8, "disagree": 0, "too_close_to_tell": 2}, "mean_difference": 0.156, "mean_absolute_difference_as_percent_of_the_mean_size": 65.5, "mean_absolute_difference_in_changes_between_members_as_percent_of_their_mean_size": 32.6}}}]}